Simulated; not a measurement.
{"formula": "NiP3O9", "space_group": "Pccn", "property": "band gap", "method": {"name": "HSE06, without phonons or spin–orbit coupling", "program": "dft", "known_error": "In our tests on 44 magnetic insulators of 3d metals, HSE06 missed the measured gap, mostly an edge of absorption, by 0.7 eV on average, and was usually too wide."}, "notes": ["HSE06 can hold up moments and open a false gap in a compound that is really a metal, as many with one d electron or a mixed valence are.", "Coordinates of k are in the reciprocal axes of the conventional cell.", "The remaining notes are on the crystal's structure and ground state.", "r²SCAN+U can choose the wrong magnetic order, or give one to a crystal that really has none."], "values": {"band_gap_eV": 1.96, "gap_type": "direct", "valence_top_at": "zone-boundary point k = (0, 0, 0.5)", "conduction_bottom_at": "zone-boundary point k = (0, 0, 0.5)", "least_direct_gap_eV": 1.96, "sizes_of_the_largest_moments_within_atomic_spheres_μB": {"Ni": 0.97}}, "structure": {"cell": {"a": 6.326, "b": 10.496, "c": 9.435}, "sites": [["Ni", "4a", 0, 0, 0], ["P", "4c", 0.25, 0.25, 0.075], ["P", "8e", 0.1362, 0.6329, 0.7872], ["O", "4d", 0.25, 0.75, 0.2092], ["O", "8e", 0.0916, 0.1908, 0.6846], ["O", "8e", 0.1135, 0.5243, 0.6844], ["O", "8e", 0.1507, 0.1523, 0.9809], ["O", "8e", 0.2425, 0.6004, 0.9221]], "relaxed_in": "r²SCAN+U (U = 2.4 eV on Ni)", "starting_structure": "a calculated one from the Alexandria database"}, "ground_state": {"method": "r²SCAN+U", "program": "dft", "energy_above_hull_meV_per_atom": 48, "band_gap_eV": 0.54, "magnetic_order": "antiferromagnetic"}, "run_times": {"this_property": ["HSE06 single point with band energies (52 atoms, 18 k-points, bands at 8 k-points, spin-polarised): 4.6 min on 32 vCPUs (Intel Xeon)."]}}